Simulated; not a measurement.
{"formula": "Y3Rh2Zn9", "space_group": "Immm", "property": "optical response and colour of a metal", "method": {"name": "r²SCAN", "program": "dft", "known_error": "In our tests on 21 metals, its reflectance near 633 nm missed the measured one by 4 percentage points in the median, but by 19 to 28 in copper, TiN and AuAl₂, and in an earlier test by 38 in VN."}, "notes": ["The spectrum is that of independent particles, without local fields or spin–orbit coupling. The free electrons' damping isn't calculated, but taken as 0.1 eV. The transitions between bands are smeared by 0.1 eV, and their lifetimes, which would smooth peaks and dips, are left out.", "A reflectance is a flat surface's at normal incidence, and the colour is that of its mirror reflection in daylight. They and ε are means over polarisations. The film is free-standing and has that mean ε, and the sunlight is AM1.5G. The sphere is far smaller than the wavelength, and a value for a range is a mean over photon energy.", "The lowest plasmon is taken as the first energy at which ε₁ rises through zero with an ε₂ under 2, or under 5 if that zero is sharp. The strongest peak of energy loss can lie far higher. Over 8 eV ε₁ often grazes zero, so the plasmon can be many eV wide, and another zero could have counted. Its energy hasn't been tested against measurement."], "values": {"unscreened_plasma_energy_of_free_electrons_eV": 3.77, "least_unscreened_plasma_energy_over_polarisations_eV": 2.82, "polarisation_of_plasmon_and_onset": "along a", "lowest_plasmon_eV": 13.54, "interband_onset_eV": null, "reflectance_percent": {"450 nm": 51, "550 nm": 62, "633 nm": 69, "650 nm": 70}, "permittivity_at_633_nm": {"ε1": -12, "ε2": 15}, "interband_ε2": {"0.5 eV": 101, "0.75 eV": 56, "1 eV": 46, "1.25 eV": 33, "1.5 eV": 26, "2 eV": 14, "3 eV": 9.1, "5 eV": 6.4}, "plasmonic_quality_−ε1/ε2_at_633_nm": 0.79, "colour_CIELAB": {"L*": 83, "a*": 2, "b*": 11, "C*": 11}, "sunlight_absorbed_by_an_opaque_piece_percent": 33, "daylight_through_a_10_nm_film_percent": 33, "width_of_hyperbolic_range_eV": 0.0, "absorption_of_a_small_sphere_in_water_um2_per_um3": {"400 to 700 nm": 23, "700 to 1350 nm": 4.0}, "mean_interband_ε2_from_800_to_2500_nm": 48}, "structure": {"cell": {"a": 4.274, "b": 8.913, "c": 12.659}, "sites": [["Y", "2a", 0, 0, 0], ["Y", "4i", 0, 0, 0.3075], ["Rh", "4h", 0, 0.1871, 0.5], ["Zn", "2d", 0.5, 0, 0.5], ["Zn", "8l", 0, 0.2789, 0.1262], ["Zn", "8l", 0, 0.3589, 0.3358]], "relaxed_in": "r²SCAN", "starting_structure": "a calculated one from the Alexandria database"}, "ground_state": {"method": "r²SCAN", "program": "dft", "energy_above_hull_meV_per_atom": 32, "magnetic_order": "none"}, "notes_on_the_results": {"notes": ["The free electrons' plasma energy is 3.77 eV (4.5 along a, 2.8 along b and 3.9 along c). The plasmon is given for light polarised along a, where the crystal conducts best. That polarisation's ε₁ first rises through zero at 3.67 eV, but with an ε₂ of 6.3 that is too damped to count as a plasmon. The lowest zero that is sharp, or has little loss, is the plasmon at 13.54 eV.", "For light polarised along a, the ε₂ of the transitions between bands is already over 1 at 0.3 eV, the lowest energy that is looked at, so no onset is given. A clear window, in which it stays under 1 just above the plasmon, is looked for only where the plasmon lies under 5 eV.", "At 633 nm, depending on the polarisation, it reflects 72% along a, 65% along b and 70% along c, a contrast of 6 points by the unrounded values.", "The absorption of a small sphere of it in water has no strong, clear peak between 0.5 and 5 eV, but rises to 69 μm² per μm³ by 5 eV. The sphere's plasmon needs ε₁ near −3.5 and a small ε₂.", "From 3.68 eV to 4.66 eV, ε₁ is negative for one polarisation and positive for another, and that is the widest of several such stretches. But to count as hyperbolic it has to be larger in size than ε₂ in both, and no such range is 0.05 eV wide. Within that stretch it comes nearest at 4.16 eV, where ε is 2.5 + 7.2i along a, −2.7 + 7.1i along b and 0.89 + 7.0i along c."]}, "run_times": {"this_property": ["r²SCAN single point with independent-particle optics (14 atoms, 288 k-points, 144-point k-mesh for the optics, 188 bands, k·p interpolation between the k-points): 2.6 min on 4 vCPUs (AMD EPYC)."]}}